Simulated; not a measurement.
{"formula": "AuSbS3", "space_group": "P2_1/c", "property": "electric field gradients and quadrupole couplings", "method": {"name": "r²SCAN+rVV10", "program": "dft", "known_error": "These runs use's own PAW data, which differ from the ground state's."}, "notes": ["The gradients are for atoms at rest. Vzz is the tensor's principal value of largest size. A coupling is the size of eQVzz/h, for the isotope's tabulated quadrupole moment Q (Stone, IAEA, INDC(NDS)-0833, 2021). A site's number counts its element's sites in the structure's order.", "Spin–orbit coupling is left out, which can move the gradients at and beside Au and Sb. In our tests it moved some heavy elements' by next to nothing, and Bi's in Bi₂Se₃ by over half.", "The remaining notes are on the crystal's structure and ground state.", "Without spin–orbit coupling, a narrow gap in r²SCAN+rVV10 of a compound of Sb, Te, Hg or Tl can be too wide as well as too narrow."], "structure": {"cell": {"a": 8.609, "b": 6.119, "c": 11.309, "beta": 119.13}, "sites": [["Au", "4e", 0.0942, 0.229, 0.1038], ["Sb", "4e", 0.2785, 0.7225, 0.2757], ["S", "4e", 0.0126, 0.0321, 0.3298], ["S", "4e", 0.1989, 0.5964, 0.5476], ["S", "4e", 0.38, 0.1412, 0.7508]], "relaxed_in": "r²SCAN+rVV10", "starting_structure": "a calculated one from the Alexandria database"}, "values": {"sites": {"Au": {"Vzz_1e21_V_per_m2": 12.8, "asymmetry": 0.59, "Vzz_axis": "at 88° to its shortest bond (to S)", "isotope": "197Au", "quadrupole_coupling_size_MHz": 169, "highest_NQR_line_MHz": 89.1}, "Sb": {"Vzz_1e21_V_per_m2": -31.4, "asymmetry": 0.2, "isotope": "121Sb", "quadrupole_coupling_size_MHz": 413, "highest_NQR_line_MHz": 123}, "S1": {"Vzz_1e21_V_per_m2": -16.6, "asymmetry": 0.4, "isotope": "33S", "quadrupole_coupling_size_MHz": 27.8, "highest_NQR_line_MHz": 14.3}, "S2": {"Vzz_1e21_V_per_m2": -6.37, "asymmetry": 0.59, "isotope": "33S", "quadrupole_coupling_size_MHz": 10.7, "highest_NQR_line_MHz": 5.65}, "S3": {"Vzz_1e21_V_per_m2": -16.5, "asymmetry": 0.38, "isotope": "33S", "quadrupole_coupling_size_MHz": 27.7, "highest_NQR_line_MHz": 14.2}}}, "ground_state": {"method": "r²SCAN+rVV10", "program": "dft", "energy_above_hull_meV_per_atom": 88, "magnetic_order": "none"}, "notes_on_the_results": {"notes": ["By Löwdin's projections in the DFT code, Au's d orbitals hold 9.37 electrons, and dxy + dx²−y² − (dxz + dyz)/2 − dz² is −0.45, with z along the axis of Vzz. These counts move charge from anions to cations, so they compare only between sites with like neighbours, and to about 0.03 electron. A positive imbalance makes Vzz more positive, but uneven p orbitals, which aren't counted, often outweigh it.", "The gradient at Au is less sure than the known error says. Those of linear gold(I) were 11 to 38% too small, and those of square-planar gold(III) up to 1.9 mm/s off, most of all where the measured one is near zero."]}, "run_times": {"this_property": ["r²SCAN+rVV10 single point with electric field gradients (20 atoms, 72 k-points): 43 s on 4 vCPUs (Intel Xeon).", "r²SCAN+rVV10 single point (20 atoms, 72 k-points): 24 s on 16 vCPUs (AMD EPYC).", "Together these used 9.3 vCPU-minutes."]}}